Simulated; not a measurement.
{"material": "amorphous Sb₂₂Ge₁₂S₅₃Se₁₃", "nominal_atomic_percent": {"Ge": 12.0, "S": 53.0, "Sb": 22.0, "Se": 13.0}, "how_its_cells_were_made": "A learned potential (a NEP) cooled 6 melts of about 100 atoms (starting temperature 1200 K) at 0.7 K/ps, under 0.3 GPa, and another, PET-MAD, annealed them. VASP, in r²SCAN+rVV10 without spin, then relaxed each glass's atoms and volume at 0 K. The melts were cooled under a load, which was chosen to bring six trial glasses near their measured densities. So fast a quench leaves more disorder than a real glass has, and the composition may really crystallise or unmix.", "cell": "Number 5 of 6. One cell's values scatter about the glass's.", "atoms_in_the_cell": {"Ge": 12, "S": 53, "Sb": 22, "Se": 13}, "structure": {"method": "A learned potential's quench, last relaxed in r²SCAN+rVV10 by our DFT code.", "cubic_cell_side_angstrom": 14.136, "positions_angstrom": {"Ge": [[12.35, 0.55, 0.2], [0.96, 6.32, 12.59], [1.81, 9.11, 3.63], [2.23, 13.57, 10.13], [2.1, 3.74, 0.66], [7.49, 6.62, 10.96], [10.46, 13.28, 6.17], [5.62, 14.0, 10.9], [9.83, 7.23, 8.38], [2.07, 5.84, 7.28], [4.82, 12.28, 8.01], [6.63, 8.03, 3.01]], "S": [[13.81, 0.82, 7.74], [4.02, 4.83, 0.94], [5.75, 10.03, 3.26], [4.12, 4.97, 6.86], [2.21, 10.36, 12.86], [12.96, 1.8, 12.7], [6.54, 13.26, 9.0], [2.33, 10.25, 1.79], [13.82, 13.26, 1.03], [12.25, 3.0, 9.87], [11.36, 12.01, 10.93], [2.16, 13.2, 3.3], [0.79, 4.22, 2.4], [11.53, 5.98, 1.78], [5.06, 2.02, 10.85], [1.6, 1.47, 10.69], [3.16, 7.3, 3.45], [0.66, 7.17, 0.5], [5.69, 1.78, 6.7], [11.0, 13.85, 10.44], [11.29, 10.66, 2.51], [8.88, 12.03, 5.25], [11.82, 10.28, 6.19], [8.62, 10.45, 9.11], [4.17, 10.33, 8.88], [11.36, 11.76, 13.11], [1.19, 4.14, 12.79], [6.3, 5.16, 12.15], [5.49, 11.62, 6.07], [2.36, 1.55, 0.44], [7.93, 11.02, 0.48], [9.78, 1.01, 7.2], [13.78, 8.63, 3.52], [8.43, 4.12, 6.43], [8.21, 8.3, 12.24], [8.28, 7.81, 6.92], [13.16, 6.63, 11.48], [2.16, 7.92, 7.85], [2.09, 2.16, 5.55], [6.18, 7.29, 0.99], [6.21, 6.57, 4.63], [11.92, 11.99, 7.32], [8.0, 1.48, 3.95], [2.99, 13.6, 7.97], [9.71, 4.03, 13.48], [7.41, 13.48, 12.1], [6.08, 7.75, 9.68], [10.49, 13.41, 13.85], [8.3, 4.58, 2.55], [3.84, 12.79, 11.49], [11.55, 6.12, 7.39], [4.91, 12.83, 0.94], [0.83, 5.53, 5.44]], "Sb": [[9.91, 2.49, 5.22], [13.37, 0.8, 10.21], [7.21, 2.9, 11.77], [3.57, 7.28, 0.94], [0.42, 9.69, 0.23], [0.89, 0.88, 2.33], [3.68, 0.25, 4.8], [9.78, 12.52, 3.01], [13.26, 3.19, 7.66], [8.76, 2.53, 1.24], [6.2, 3.08, 4.68], [6.86, 9.8, 10.81], [9.26, 6.29, 1.0], [8.69, 6.25, 5.12], [7.2, 13.46, 0.46], [2.58, 4.45, 4.13], [4.21, 9.32, 6.59], [5.56, 10.45, 0.77], [3.53, 2.67, 7.64], [12.1, 4.2, 0.07], [1.61, 9.38, 10.67], [13.09, 10.96, 4.17]], "Se": [[11.36, 6.45, 5.25], [0.25, 12.31, 10.28], [6.39, 2.35, 0.04], [13.27, 8.83, 11.57], [9.03, 8.12, 3.11], [2.77, 7.1, 11.36], [1.14, 4.4, 8.91], [9.24, 5.45, 9.86], [4.65, 1.79, 2.98], [10.39, 9.24, 9.53], [11.63, 14.01, 4.21], [2.19, 10.54, 5.46], [11.9, 2.26, 1.85]]}}, "density": {"method": "The volume that VASP's r²SCAN+rVV10 gave after the learned potential's quench.", "known_error": "It was about 4% under the measured density in 32 chalcogenide glasses and films.", "g_per_cm3": 3.69}, "thermal_conductivity": {"method": "Calculated by the harmonic theory of Allen and Feldman, in r²SCAN+rVV10 without spin, by our plane-wave PAW DFT code. That relaxed the cell's atoms again at its volume, to 0.003 eV/Å, and found its force constants by perturbation theory, at 300 eV and Γ. They were interpolated to 4×4×4 wavevectors, with the long-ranged forces of the Born charges. A mode's diffusivity sums its couplings to the others by the heat flux, and we gave that sum's delta function a Gaussian's standard deviation of 0.51 meV, which is four spacings of the lower half of the modes. The modes have Bose–Einstein statistics, and the structure is frozen at every temperature. Anharmonicity, the long free paths of sound waves, any electrons' heat and a film's interfaces are left out.", "known_error": "It usually reads low, and it failed its check on changes. For about 35 chalcogenide glasses and films at room temperature, it gave a median of about 0.75 of the measured value, and 0.6 to 1.15 for eight in ten. Most bulk selenides read about 0.7, as did Ge₂Sb₂Te₅, the best-measured film, while one laboratory's films and two Te-rich glasses mostly read high. It followed the changes among bulk Ge–Ga–Se glasses, but among like tellurides it did worse than assuming none. Other temperatures are unchecked, and many such glasses soften or crystallise below 600 K.", "at_300_k_w_per_m_k": 0.152, "along_x_y_and_z_at_300_k_w_per_m_k": [0.128, 0.171, 0.155], "by_temperature_w_per_m_k": {"100 K": 0.128, "150 K": 0.14, "200 K": 0.146, "250 K": 0.15, "300 K": 0.152, "400 K": 0.154, "500 K": 0.155, "600 K": 0.155}}, "dielectric_response": {"method": "Perturbation theory in r²SCAN+rVV10 by our DFT code, on one shifted k-point, with the ions' part from the harmonic modes at Γ. One soft mode can dominate that part in a cell.", "known_error": "These weren't checked against measurements, and defect levels in a quenched cell's gap can inflate them. In 99 chalcogenide cells the electronic constant was a median 6% above that of a method in VASP, and the static one 9%.", "electronic_dielectric_constant": 6.67, "static_dielectric_constant": 12.7, "mean_born_charges_e": {"Ge": 2.58, "S": -1.52, "Sb": 2.97, "Se": -1.19}}, "run_times": ["r²SCAN+rVV10 relaxation, perturbation theory with a field and Allen–Feldman sums in our DFT code (100 atoms): 597 s on 16 vCPUs (AMD EPYC)."]}